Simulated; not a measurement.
{"material": "amorphous SiO₂/largely crystalline HfO₂ with an oxide layer of 50% Ga and 50% Po", "family": "dipole layers between amorphous silica and largely crystalline hafnia", "design": {"dopant": "Ga", "codopant": "Po", "share": 50}, "added_cations_1e14_per_cm2": {"Ga": 3.63, "Po": 3.63}, "method": "Learned potentials made this structure. NEP89 quenched the two films, and PET-MAD relaxed them, and then, with every mass set to 25 u, melted the middle of the stack at 5000 K, held it at 3200 K for 4.5 ps, cooled it to 1400 K in 9 ps and then to 100 K, and relaxed it. r²SCAN at 500 eV (PAW, Γ point, dipole correction) then relaxed it for up to 12 steps, towards 0.12 eV/Å. Atoms tagged 0 stayed where the potentials put them, and those tagged 2 moved as one body. The undoped stacks' and crystalline oxides' values were calculated beforehand in the DFT code, with the same PAW files. A threshold shift is the vacuum step of a blank, which is the same stack with a layer of HfO₂, less this stack's.", "check_against_measurements": "This method missed its check: for six elements, differences between mean shifts were 0.32 V off, where 0.25 was allowed and predicting no change gives 0.44. That supports a large change's direction, and not its size. The other quantities are unchecked. No measured shift was compared for Ga. No measured shift was compared for Po.", "limits": "There is no silicon channel, gate metal or fixed charge, and the layer was put at the interface by hand. The potentials have no explicit long-range electrostatics. PET-MAD's energies favour large dipoles more than r²SCAN's do, so it probably exaggerates differences between layers. The slab's free faces can set its gap. The melt's height is fixed by an assumed volume for each oxide, which the added thickness mostly repeats.", "note": "This is one small glass. Its step scatters from glass to glass by 0.6 to 1.2 V, depending on the layer, so only the mean of many is a prediction. A state's shares are as the DFT code divides it among the atoms, and another division would give other shares.", "zero_of_the_shifts": "The blank only adds HfO₂ to HfO₂, which should shift nothing, yet its vacuum step lies 0.26 ± 0.05 V from that of the stack with no layer, for an unknown cause. So the zero of these shifts is unsure by about that much, and those from the blank were mostly more negative than the measured ones.", "threshold_shift_of_all_cells_V": {"mean": -0.516, "standard_error": 0.066, "cells": 127, "mean_from_the_stack_with_no_layer": -0.252}, "r2SCAN": {"vacuum_step_hafnia_less_silica_eV": -0.953, "slab_gap_eV": 3.552, "highest_filled_state_shares": {"O": 0.88, "Si": 0.0, "Hf": 0.03, "Ga": 0.01, "Po": 0.08}, "lowest_empty_state_shares": {"O": 0.5, "Si": 0.02, "Hf": 0.04, "Ga": 0.02, "Po": 0.43}, "threshold_shift_V": -0.631, "largest_force_left_eV_per_angstrom": 0.073, "dopants": {"Ga": {"effective_coordination_number": 4.1, "oxygen_bond_angstrom": 1.884, "share_of_its_oxygens_on_Si": 0.27, "share_of_its_oxygens_on_Hf": 0.53}, "Po": {"effective_coordination_number": 3.56, "oxygen_bond_angstrom": 2.08, "share_of_its_oxygens_on_Si": 0.2, "share_of_its_oxygens_on_Hf": 0.73}}, "Si_O_Si_bridges": 44, "oxygens_on_one_Si": 8, "O_O_bonds": 0}, "structure_from_the_learned_potentials": {"cell_angstrom": [10.5, 10.5, 29.0], "elements": "O O Si O O O O Si O O O Si O O O Si O Si Si O O O O O O O Si O Si Si O O O Si O O Si O Si O Si O O O O Si O O Si O Si O O O O Si O O Si O O Si Si O O Si Si O Si Si O O O Hf O Hf O Hf Hf Hf Hf Hf O O O O O Hf O O O O O O O Hf O Hf O Hf O Hf O O Hf O Hf O Hf O O O Hf O O O O Hf O O O O O Hf O Hf Hf O O O Hf O Hf O O O O Hf O Hf O O O O O O O O O O Ga Po O O Po O Ga O Ga O Ga Po O O O Po", "tags": "0111011001111001111101001101100101010000011001100000110001111011000011011112221212222212111212112221222111221211112221221212112112111111222221211111111111111111111111", "positions_angstrom": [[8.967, 6.445, 8.164], [9.62, 0.096, 14.162], [1.563, 3.248, 11.783], [5.046, 6.835, 9.698], [9.405, 0.626, 8.05], [0.824, 4.754, 12.086], [9.308, 4.854, 10.33], [9.169, 3.607, 6.295], [5.308, 5.463, 5.336], [1.08, 6.842, 17.846], [7.895, 9.058, 12.189], [7.839, 7.511, 11.737], [3.953, 7.792, 11.892], [7.286, 8.563, 7.927], [1.901, 3.538, 7.577], [9.33, 3.932, 14.544], [9.637, 8.814, 9.214], [2.03, 4.316, 8.964], [9.698, 10.432, 9.476], [2.734, 9.462, 9.635], [4.008, 9.13, 7.416], [3.6, 4.723, 9.113], [6.119, 5.39, 7.769], [0.86, 5.498, 8.837], [3.236, 0.867, 11.171], [7.632, 1.131, 12.811], [3.455, 10.267, 8.412], [9.152, 6.65, 12.241], [2.01, 10.307, 10.83], [6.698, 5.622, 6.217], [3.082, 10.198, 5.254], [8.472, 0.385, 10.424], [2.336, 0.606, 7.588], [7.459, 0.056, 11.641], [7.866, 4.524, 5.87], [7.11, 0.521, 15.28], [9.377, 0.523, 6.423], [7.292, 7.122, 5.861], [1.704, 3.716, 5.974], [3.676, 7.601, 5.121], [1.979, 0.696, 5.993], [0.618, 0.345, 10.138], [6.416, 6.899, 12.221], [3.804, 6.419, 7.301], [4.608, 0.813, 8.935], [4.682, 3.681, 12.12], [4.917, 9.267, 14.321], [8.884, 2.026, 5.97], [8.414, 7.812, 8.838], [9.402, 3.874, 7.88], [4.685, 5.792, 8.492], [0.396, 0.261, 5.845], [1.645, 3.273, 10.158], [3.071, 3.435, 12.388], [2.661, 4.949, 5.411], [9.754, 5.168, 8.785], [0.123, 4.007, 5.612], [9.057, 4.134, 12.947], [8.301, 1.025, 14.307], [4.724, 5.146, 11.485], [7.689, 7.361, 10.165], [7.172, 8.71, 6.293], [9.719, 5.128, 11.872], [5.44, 3.683, 13.512], [8.358, 9.813, 5.924], [4.127, 9.036, 5.8], [3.829, 6.07, 5.718], [2.122, 2.226, 5.417], [5.023, 6.698, 11.334], [4.751, 1.083, 10.565], [5.762, 9.239, 5.628], [1.586, 9.664, 12.257], [3.664, 4.616, 20.327], [5.444, 10.257, 16.05], [1.618, 9.705, 18.116], [3.778, 9.506, 22.344], [0.276, 5.625, 23.824], [2.025, 1.67, 23.448], [5.282, 5.692, 19.736], [7.273, 4.262, 22.354], [10.474, 5.949, 16.413], [2.026, 6.922, 23.452], [9.016, 5.672, 21.873], [7.278, 8.07, 23.879], [9.013, 0.422, 21.861], [0.275, 8.068, 23.875], [8.707, 7.344, 18.9], [0.275, 4.259, 22.35], [7.271, 4.946, 20.114], [3.786, 9.726, 20.076], [9.271, 7.533, 16.322], [5.528, 8.392, 22.064], [1.82, 1.746, 17.825], [2.024, 5.671, 21.869], [0.353, 1.726, 19.989], [0.087, 8.406, 18.733], [7.273, 2.817, 23.877], [7.275, 9.508, 22.345], [9.022, 3.146, 22.061], [9.19, 5.672, 19.802], [9.024, 8.392, 22.061], [0.274, 9.507, 22.346], [7.27, 0.375, 23.819], [0.288, 4.35, 20.197], [7.353, 8.729, 18.396], [0.89, 2.034, 12.584], [9.021, 1.672, 23.447], [5.524, 3.146, 22.063], [2.018, 0.527, 19.663], [5.527, 5.674, 21.871], [5.193, 4.372, 18.233], [1.459, 6.492, 15.113], [0.369, 3.078, 18.479], [5.68, 9.991, 18.167], [3.777, 0.372, 23.818], [2.027, 3.143, 22.058], [0.276, 2.815, 23.87], [8.984, 0.775, 19.728], [5.522, 0.423, 21.859], [3.776, 8.067, 23.875], [7.265, 1.855, 19.958], [2.026, 8.392, 22.06], [3.808, 4.089, 15.912], [5.527, 6.921, 23.457], [7.27, 9.79, 20.197], [3.69, 2.798, 17.689], [5.523, 1.668, 23.448], [9.661, 4.783, 17.963], [5.692, 1.919, 17.918], [0.267, 0.375, 23.817], [5.567, 0.784, 19.736], [6.675, 3.357, 15.939], [1.981, 5.737, 19.623], [9.133, 2.097, 18.117], [3.514, 6.956, 19.336], [3.732, 1.767, 19.548], [7.272, 5.625, 23.835], [9.024, 6.923, 23.457], [3.772, 2.815, 23.877], [3.776, 4.259, 22.351], [2.022, 0.42, 21.865], [0.319, 9.714, 20.273], [3.775, 5.625, 23.826], [2.096, 4.252, 18.168], [5.914, 0.073, 11.11], [0.297, 4.07, 15.322], [8.736, 5.313, 15.215], [9.096, 9.837, 18.28], [3.959, 6.203, 14.138], [3.81, 8.946, 16.815], [0.803, 0.373, 13.533], [7.627, 7.287, 15.067], [6.815, 8.631, 16.426], [0.341, 6.956, 20.19], [7.122, 3.361, 17.876], [5.172, 2.581, 11.021], [4.213, 8.512, 18.599], [5.871, 7.467, 18.952], [5.54, 4.52, 15.13], [6.174, 6.131, 15.774], [2.465, 10.332, 16.565], [2.447, 4.827, 14.498], [3.88, 1.111, 16.401], [1.892, 10.17, 14.86], [8.825, 2.462, 14.85], [3.27, 8.232, 13.817]]}, "structure_after_r2SCAN": {"cell_angstrom": [10.5, 10.5, 29.0], "elements": "O O Si O O O O Si O O O Si O O O Si O Si Si O O O O O O O Si O Si Si O O O Si O O Si O Si O Si O O O O Si O O Si O Si O O O O Si O O Si O O Si Si O O Si Si O Si Si O O O Hf O Hf O Hf Hf Hf Hf Hf O O O O O Hf O O O O O O O Hf O Hf O Hf O Hf O O Hf O Hf O Hf O O O Hf O O O O Hf O O O O O Hf O Hf Hf O O O Hf O Hf O O O O Hf O Hf O O O O O O O O O O Ga Po O O Po O Ga O Ga O Ga Po O O O Po", "tags": "0111011001111001111101001101100101010000011001100000110001111011000011011112221212222212111212112221222111221211112221221212112112111111222221211111111111111111111111", "positions_angstrom": [[8.967, 6.445, 8.164], [9.454, 0.079, 14.154], [1.451, 3.248, 11.801], [5.001, 6.81, 9.724], [9.405, 0.626, 8.05], [0.706, 4.747, 12.119], [9.268, 4.861, 10.315], [9.169, 3.607, 6.295], [5.308, 5.463, 5.336], [0.702, 6.847, 17.838], [7.722, 9.016, 12.214], [7.718, 7.473, 11.731], [3.857, 7.853, 11.902], [7.286, 8.563, 7.927], [1.901, 3.538, 7.577], [9.086, 3.912, 14.521], [9.641, 8.803, 9.214], [2.03, 4.318, 8.963], [9.656, 10.421, 9.474], [2.702, 9.479, 9.63], [4.008, 9.13, 7.416], [3.606, 4.703, 9.09], [6.119, 5.39, 7.769], [0.86, 5.498, 8.837], [3.162, 0.894, 11.154], [7.512, 1.115, 12.791], [3.455, 10.267, 8.412], [9.021, 6.613, 12.266], [1.953, 10.328, 10.807], [6.698, 5.622, 6.217], [3.082, 10.198, 5.254], [8.413, 0.308, 10.435], [2.336, 0.606, 7.588], [7.363, 0.024, 11.635], [7.866, 4.524, 5.87], [6.904, 0.463, 15.246], [9.377, 0.523, 6.423], [7.292, 7.122, 5.861], [1.704, 3.716, 5.974], [3.676, 7.601, 5.121], [1.979, 0.696, 5.993], [0.566, 0.366, 10.124], [6.3, 6.822, 12.184], [3.804, 6.419, 7.301], [4.608, 0.813, 8.935], [4.507, 3.711, 12.165], [4.66, 9.302, 14.313], [8.884, 2.026, 5.97], [8.414, 7.812, 8.838], [9.402, 3.874, 7.88], [4.685, 5.792, 8.492], [0.396, 0.261, 5.845], [1.634, 3.308, 10.185], [2.921, 3.39, 12.505], [2.661, 4.949, 5.411], [9.754, 5.168, 8.785], [0.123, 4.007, 5.612], [8.918, 4.07, 12.9], [8.116, 0.989, 14.309], [4.402, 5.193, 11.566], [7.659, 7.372, 10.155], [7.172, 8.71, 6.293], [9.599, 5.103, 11.878], [5.317, 3.731, 13.528], [8.358, 9.813, 5.924], [4.127, 9.036, 5.8], [3.829, 6.07, 5.718], [2.122, 2.226, 5.417], [4.864, 6.708, 11.355], [4.681, 1.125, 10.563], [5.762, 9.239, 5.628], [1.502, 9.694, 12.235], [3.31, 4.64, 20.303], [5.177, 10.301, 16.031], [1.297, 9.713, 18.108], [3.426, 9.531, 22.335], [-0.076, 5.65, 23.815], [1.673, 1.695, 23.438], [4.922, 5.73, 19.725], [6.921, 4.287, 22.345], [10.138, 5.944, 16.386], [1.674, 6.947, 23.443], [8.664, 5.697, 21.863], [6.926, 8.095, 23.87], [8.662, 0.447, 21.852], [-0.076, 8.093, 23.866], [8.358, 7.353, 18.865], [-0.077, 4.284, 22.34], [6.925, 4.973, 20.093], [3.459, 9.743, 20.048], [8.923, 7.516, 16.263], [5.176, 8.417, 22.054], [1.499, 1.744, 17.766], [1.673, 5.696, 21.86], [0.026, 1.749, 19.948], [-0.26, 8.426, 18.722], [6.921, 2.842, 23.868], [6.923, 9.533, 22.335], [8.67, 3.171, 22.051], [8.85, 5.701, 19.796], [8.673, 8.417, 22.051], [-0.078, 9.532, 22.337], [6.918, 0.4, 23.809], [-0.061, 4.368, 20.164], [7.008, 8.75, 18.4], [0.726, 2.029, 12.544], [8.669, 1.696, 23.437], [5.172, 3.17, 22.054], [1.679, 0.538, 19.661], [5.175, 5.699, 21.862], [4.874, 4.454, 18.206], [1.168, 6.514, 15.147], [0.031, 3.081, 18.434], [5.397, 10.065, 18.135], [3.425, 0.397, 23.808], [1.675, 3.168, 22.048], [-0.076, 2.84, 23.861], [8.649, 0.782, 19.732], [5.171, 0.448, 21.85], [3.424, 8.092, 23.866], [6.943, 1.869, 19.974], [1.674, 8.417, 22.051], [3.54, 4.07, 15.89], [5.175, 6.946, 23.448], [6.929, 9.808, 20.189], [3.378, 2.846, 17.71], [5.171, 1.693, 23.438], [9.302, 4.793, 17.937], [5.337, 2.011, 18.016], [-0.085, 0.4, 23.808], [5.223, 0.808, 19.741], [6.457, 3.284, 16.019], [1.63, 5.75, 19.619], [8.765, 2.129, 18.114], [3.148, 6.977, 19.304], [3.36, 1.781, 19.557], [6.92, 5.65, 23.825], [8.672, 6.948, 23.447], [3.42, 2.84, 23.868], [3.424, 4.284, 22.342], [1.671, 0.445, 21.855], [-0.043, 9.742, 20.256], [3.423, 5.65, 23.817], [1.752, 4.268, 18.137], [5.826, 0.105, 11.106], [0.039, 4.077, 15.319], [8.439, 5.289, 15.125], [8.75, 9.859, 18.265], [3.671, 6.291, 14.16], [3.51, 9.005, 16.802], [0.624, 0.391, 13.505], [7.258, 7.276, 15.084], [6.464, 8.609, 16.419], [-0.01, 6.986, 20.186], [6.825, 3.383, 17.97], [5.03, 2.641, 11.044], [3.859, 8.532, 18.578], [5.508, 7.517, 18.967], [5.322, 4.428, 15.215], [5.898, 6.067, 15.84], [2.176, 10.41, 16.582], [2.216, 4.914, 14.512], [3.621, 1.158, 16.405], [1.698, 10.219, 14.838], [8.604, 2.438, 14.846], [3.029, 8.301, 13.767]]}, "run_times": ["melt and quench of 2 cells with the learned potential PET-MAD, 64 runs (166 atoms): 2,006 to 6,921 s each on 4 vCPUs (AMD EPYC, Intel Xeon).", "r²SCAN relaxation, 128 runs (166 atoms): 451 to 1,874 s each on 16 vCPUs (AMD EPYC, Intel Xeon).", "HSE06 single point, 4 runs (166 atoms): 658 to 1,834 s each on 16 vCPUs (AMD EPYC, Intel Xeon)."]}